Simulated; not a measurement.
{"formula": "Rh3InSnSe2", "space_group": "R-3m", "property": "band gap", "method": {"name": "HSE06, without phonons or spin–orbit coupling, but for the values that name the coupling", "program": "dft", "known_error": "In our tests HSE06 closed several narrow gaps, of up to 0.3 eV, and an optical one of 0.75 eV. A zero can also be false where the real crystal has a lower symmetry."}, "notes": ["The calculation keeps the crystal's symmetry, so it could miss a gap that needs orbitals or charges to order, or atoms to pair."], "values": {"band_gap_eV": 0.0, "band_gap_with_spin_orbit_eV": 0.0}, "structure": {"cell": {"a": 5.733, "c": 13.841}, "sites": [["Rh", "9d", 0.5, 0, 0.5], ["In", "3b", 0, 0, 0.5], ["Sn", "3a", 0, 0, 0], ["Se", "6c", 0, 0, 0.2909]], "relaxed_in": "r²SCAN", "starting_structure": "a calculated one, made by putting other elements into a structure from the Materials Project or the Crystallography Open Database and relaxing it with the learned potential PET-OMat"}, "ground_state": {"method": "r²SCAN", "program": "dft", "energy_above_hull_meV_per_atom": 27, "band_gap_eV": 0.0, "band_gap_with_spin_orbit_eV": 0.0, "magnetic_order": "none"}, "notes_on_the_results": {"notes": ["When HSE06 is made self-consistent with spin–orbit coupling, there is still no gap."]}, "run_times": {"this_property": ["HSE06 single point with band energies (7 atoms, 5×5×5 k-mesh, bands at 5 k-points): 83 s on 16 vCPUs (AMD EPYC).", "HSE06 single point (7 atoms, 5×5×5 k-mesh): 29 s on 16 vCPUs (AMD EPYC).", "r²SCAN+SOC single point with band energies (7 atoms, 6×6×6 k-mesh, with a search for the band edges over many further k-points): 13 s on 16 vCPUs (AMD EPYC).", "HSE06+SOC single point with band energies (7 atoms, 5×5×5 k-mesh, bands at 3 k-points): 5.2 min on 16 vCPUs (AMD EPYC).", "Together these used 1.9 vCPU-hours."]}}